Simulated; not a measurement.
{"formula": "MgI2", "space_group": "P-3m1", "property": "electronic permittivity and Born charges", "method": {"name": "HSE06 perturbation theory, with the ions held, on the structure from r²SCAN+rVV10", "program": "dft", "known_error": "In our tests of HSE06 on 19 crystals without moments, the electronic permittivity was typically 2% from the measured one, and at worst 35% too low."}, "notes": ["The indices and the reflectance, at normal incidence, hold well below the gap and above the vibrations, and the polarisability is by Clausius and Mossotti's relation. A single permittivity is a mean over directions, and the single index and the reflectance follow from the mean electronic permittivity. The principal indices are listed lowest first, and the birefringence is their spread.", "Tensors have x along a and y in the plane of a and b, and a Born tensor is that of the atom at its site's listed position, with a row for each direction of the field.", "The structure's stability wasn't tested in HSE06.", "The values leave out spin–orbit coupling.", "The remaining notes are on the crystal's structure and ground state.", "The gap of a halide in r²SCAN+rVV10 is typically 25 to 35% too narrow, by our tests.", "With spin–orbit coupling a gap in r²SCAN+rVV10 is usually too narrow, so it needn't be nearer the real one than the gap without."], "structure": {"cell": {"a": 4.154, "c": 6.881}, "sites": [["Mg", "1a", 0, 0, 0], ["I", "2d", "1/3", "2/3", 0.2425]], "relaxed_in": "r²SCAN+rVV10", "starting_structure": "a measured one from the Crystallography Open Database"}, "values": {"electronic_permittivity": 3.98, "refractive_index": 2.0, "principal_refractive_indices": [1.919, 2.032, 2.032], "birefringence": 0.114, "reflectance_below_the_gap": 0.11, "electronic_polarisability_Å3_per_formula_unit": 12.2, "electronic_permittivity_tensor": [[4.13, 0, 0], [0, 4.13, 0], [0, 0, 3.68]], "born_charges_e": [{"site": "Mg", "mean": 2.21, "tensor": [[2.51, 0, 0], [0, 2.51, 0], [0, 0, 1.61]]}, {"site": "I", "mean": -1.11, "tensor": [[-1.25, 0, 0], [0, -1.25, 0], [0, 0, -0.81]]}]}, "ground_state": {"method": "r²SCAN+rVV10", "program": "dft", "energy_above_hull_meV_per_atom": 0, "magnetic_order": "none"}, "run_times": {"this_property": ["HSE06 single point (3 atoms, 36 k-points): 8 s on 16 vCPUs (AMD EPYC).", "HSE06 DFPT permittivity and Born charges with their ground state (3 atoms, 36 k-points, 360-point k-mesh for the field's response in a reduced basis, 768-point k-mesh for the sum of the electric susceptibility, 3×3×3 k-mesh for the exact exchange in that response): 4.8 min on 32 vCPUs (AMD EPYC).", "Together these used 2.6 vCPU-hours."]}}